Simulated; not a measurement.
{"formula": "HfNiAu", "space_group": "I4mm", "property": "electron–phonon coupling and superconductivity", "method": {"name": "Harmonic phonons and their coupling to the electrons by linear response in r²SCAN, without spin–orbit coupling, and then the isotropic Eliashberg equations, with an assumed μ* of 0.13, the conventional value (arXiv:cond-mat/9604124), which we take at the phonons' root mean square energy", "program": "dft", "known_error": "In our tests on 39 superconductors it gave 0.3 to 5.5 times the measured transition temperature, and typically 1.3 times, on 20 its λ was typically 1.5 times the value inferred from experiment, and a few metals that hardly superconduct, or don't, got transitions of up to 12 K."}, "notes": ["The mesh of phonons stands for a supercell 13 Å wide. The electrons' smearing of 0.4 eV, with which the phonons were calculated, can hide a weak charge-density wave. For the sums over the Fermi surface, the phonons and their coupling were interpolated onto a much denser mesh.", "Spin–orbit coupling is left out, which may matter with Au.", "A transition temperature of zero means that none was found down to 0.1 K."], "structure": {"cell": {"a": 3.367, "c": 8.545}, "sites": [["Hf", "2a", 0, 0, 0], ["Ni", "2a", 0, 0, 0.3507], ["Au", "2a", 0, 0, 0.6782]], "relaxed_in": "r²SCAN", "starting_structure": "a calculated one, made by putting other elements into a structure from the Materials Project or the Crystallography Open Database and relaxing it with the learned potential PET-OMat"}, "values": {"electron_phonon_coupling_lambda": 0.22, "lambda_by_the_element_that_moves": {"Hf": 0.07, "Ni": 0.07, "Au": 0.08}, "three_lowest_branches_share_of_lambda_percent": 37, "most_strongly_coupled_share_of_the_zone_that_gives_half_of_lambda_percent": 36, "superconducting_temperature_K": 0.0, "superconducting_temperature_at_other_mu_star_K": {"0.10": 0, "0.16": 0}, "superconducting_temperature_anisotropic_K": 0.0, "sommerfeld_coefficient_with_phonon_enhancement_mJ_per_K2_per_mol_of_formula_units": 2.9, "states_of_both_spins_at_fermi_level_per_eV_per_atom": 0.34, "plasma_energy_eV": 4.4, "root_mean_square_fermi_speed_1e6_m_per_s": 0.59, "coupling_weighted_logarithmic_mean_phonon_energy_meV": 13, "coupling_weighted_root_mean_square_phonon_energy_meV": 15, "lambda_times_mean_square_phonon_energy_meV2": 50, "phonon_energy_below_which_half_of_lambda_lies_meV": 15, "highest_phonon_energy_meV": 24}, "ground_state": {"method": "r²SCAN", "program": "dft", "energy_above_hull_meV_per_atom": 16, "magnetic_order": "none"}, "notes_on_the_results": {"notes": ["With an eighth of the points on the mesh for the Fermi surface, λ comes out within 1%. The full mesh's density of states is within 3% of the converged one. The phonons' own mesh wasn't refined. At q = (0.5, 0, 0.5) in the reciprocal axes of the cell that is given, where a distortion would double the primitive cell, the phonons are merely interpolated, so an instability there could be missed."]}, "run_times": {"this_property": ["r²SCAN single point (3 atoms, 200 k-points): 7 s on 4 vCPUs (Intel Xeon).", "r²SCAN relaxation (3 atoms, 864 k-points, 4 steps): 16 s on 4 vCPUs (Intel Xeon).", "r²SCAN relaxation (3 atoms, 4,608 k-points, 4 steps): 11 s on 16 vCPUs (Intel Xeon).", "r²SCAN DFPT electron–phonon coupling with its ground state, Boltzmann resistivity and Eliashberg equations (3 atoms, 864 k-points, 32-point q-mesh, 16,384-point fine k- and q-mesh): 33 min on 16 vCPUs (Intel Xeon).", "Together these used 8.9 vCPU-hours."]}}